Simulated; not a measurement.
{"material": "amorphous SiO₂/largely crystalline HfO₂ with an oxide layer of 75% Tm and 25% In", "family": "dipole layers between amorphous silica and largely crystalline hafnia", "design": {"dopant": "Tm", "codopant": "In", "share": 25}, "added_cations_1e14_per_cm2": {"In": 1.81, "Tm": 5.44}, "method": "Learned potentials made this structure. NEP89 quenched the two films, and PET-MAD relaxed them, and then, with every mass set to 25 u, melted the middle of the stack at 5000 K, held it at 3200 K for 4.5 ps, cooled it to 1400 K in 9 ps and then to 100 K, and relaxed it. r²SCAN in our DFT code at 500 eV (PAW, Γ point, dipole correction) then relaxed it for up to 12 steps, towards 0.12 eV/Å. Atoms tagged 0 stayed where the potentials put them, and those tagged 2 moved as one body. The undoped stacks' and crystalline oxides' values were calculated beforehand in our DFT code, with the same PAW files. A threshold shift is the vacuum step of a blank, which is the same stack with a layer of HfO₂, less this stack's. The learned potential is poor for open 4f shells, so it melted Lu in place of Tm, and only the DFT relaxation tells the two apart. There Tm is trivalent, with its 4f electrons held in the core, so their levels are left out of the gap.", "check_against_measurements": "This method missed its check: for six elements, differences between mean shifts were 0.32 V off, where 0.25 was allowed and predicting no change gives 0.44. That supports a large change's direction, and not its size. The other quantities are unchecked. No measured shift was compared for In. No measured shift was compared for Tm.", "limits": "There is no silicon channel, gate metal or fixed charge, and the layer was put at the interface by hand. The potentials have no explicit long-range electrostatics. PET-MAD's energies favour large dipoles more than r²SCAN's do, so it probably exaggerates differences between layers. The slab's free faces can set its gap. The melt's height is fixed by an assumed volume for each oxide, which the added thickness mostly repeats.", "note": "This is one small glass. Its step scatters from glass to glass by 0.6 to 1.2 V, depending on the layer, so only the mean of many is a prediction. A state's shares are as our DFT code divides it among the atoms, and another division would give other shares.", "caution": "Some of these results are doubtful; see the notes after them.", "zero_of_the_shifts": "The blank only adds HfO₂ to HfO₂, which should shift nothing, yet its vacuum step lies 0.26 ± 0.05 V from that of the stack with no layer, for an unknown cause. So the zero of these shifts is unsure by about that much, and those from the blank were mostly more negative than the measured ones. This layer's mean shift is negative from the blank and positive from the stack with no layer, so the calculation doesn't show which way it moves a threshold.", "threshold_shift_of_all_cells_V": {"mean": -0.171, "standard_error": 0.075, "cells": 128, "mean_from_the_stack_with_no_layer": 0.094}, "r2SCAN": {"vacuum_step_hafnia_less_silica_eV": -1.798, "slab_gap_eV": 3.887, "highest_filled_state_shares": {"Si": 0.03, "O": 0.94, "Hf": 0.0, "Tm": 0.03, "In": 0.0}, "lowest_empty_state_shares": {"Si": 0.01, "O": 0.5, "Hf": 0.2, "Tm": 0.02, "In": 0.26}, "threshold_shift_V": 0.557, "largest_force_left_eV_per_angstrom": 0.077, "dopants": {"In": {"effective_coordination_number": 5.3, "oxygen_bond_angstrom": 2.15, "share_of_its_oxygens_on_Si": 0.09, "share_of_its_oxygens_on_Hf": 1.0}, "Tm": {"effective_coordination_number": 5.25, "oxygen_bond_angstrom": 2.204, "share_of_its_oxygens_on_Si": 0.65, "share_of_its_oxygens_on_Hf": 0.58}}, "Si_O_Si_bridges": 39, "oxygens_on_one_Si": 18, "O_O_bonds": 0}, "structure_from_the_learned_potentials": {"cell_angstrom": [10.5, 10.5, 29.0], "elements": "Si Si O O O O Si Si O Si Si Si O O Si O O O O O Si Si Si O Si Si O O Si Si O Si O O O O O Si Si O O O O O O O O O O O Si O Si O O O Si O O O Si O O O O O O O O Si Si O O O O O Hf Hf Hf O O O Hf O O O O O Hf O Hf O Hf O O O O Hf O O Hf O Hf Hf Hf O O Hf Hf O Hf O O O O O Hf O O O O O Hf Hf Hf O Hf O Hf O O O O O O Hf O O O O O Hf O Hf O Tm O In O O O Tm O Tm O Tm O In Tm Tm O O O O", "tags": "11101110100010000010101010011111000100001110011001001010010111100110010111211111121212222121212112221222111211222212111221212112221111222222112111111111111111111111", "positions_angstrom": [[0.212, 1.41, 10.332], [8.147, 1.002, 9.154], [1.996, 5.75, 9.541], [2.651, 1.291, 7.177], [0.765, 1.544, 11.865], [9.788, 7.056, 12.959], [7.159, 10.479, 14.789], [8.625, 1.405, 6.068], [8.437, 4.375, 14.029], [2.862, 2.906, 7.108], [1.826, 6.92, 8.461], [10.411, 3.842, 6.018], [1.338, 7.669, 14.546], [6.499, 3.457, 7.341], [7.624, 4.631, 7.385], [4.256, 3.054, 6.186], [7.015, 5.874, 6.561], [8.949, 10.359, 5.645], [5.923, 8.576, 12.377], [7.37, 8.236, 5.52], [1.793, 1.182, 13.077], [3.783, 0.12, 7.215], [3.26, 4.721, 9.776], [3.461, 9.398, 6.184], [0.423, 6.523, 13.886], [7.291, 8.768, 8.726], [8.755, 1.414, 7.711], [8.213, 4.632, 16.673], [7.574, 4.626, 12.652], [8.568, 3.679, 9.929], [3.399, 1.348, 12.883], [1.98, 9.115, 14.755], [2.096, 7.242, 5.315], [6.136, 8.044, 7.836], [7.091, 1.838, 5.582], [10.166, 3.19, 15.809], [9.135, 4.276, 6.931], [0.604, 6.722, 5.802], [6.324, 7.329, 6.372], [3.176, 3.6, 8.566], [2.946, 4.162, 11.334], [3.626, 8.981, 14.703], [7.568, 2.387, 9.78], [7.843, 4.937, 8.949], [9.776, 2.42, 5.436], [7.4, 8.037, 10.17], [1.597, 8.402, 9.144], [1.421, 3.504, 6.601], [3.222, 7.095, 7.637], [10.417, 5.588, 15.209], [3.409, 7.758, 6.159], [8.639, 8.682, 7.767], [9.205, 4.475, 15.423], [4.869, 7.239, 5.65], [3.097, 9.459, 11.107], [10.0, 7.893, 5.537], [8.78, 8.806, 6.118], [1.415, 0.545, 9.618], [7.026, 10.352, 8.974], [1.474, 5.322, 13.338], [3.04, 5.056, 12.707], [2.567, 5.485, 16.235], [4.656, 5.476, 9.806], [5.224, 0.85, 6.99], [3.758, 9.966, 8.676], [6.284, 3.684, 12.685], [8.577, 4.253, 11.423], [0.204, 5.249, 5.181], [0.657, 6.54, 7.419], [2.447, 9.721, 9.673], [5.748, 2.313, 6.469], [9.352, 0.487, 10.155], [2.89, 2.936, 16.452], [6.227, 2.582, 20.239], [7.86, 2.567, 23.813], [7.149, 6.175, 12.435], [4.482, 4.45, 16.516], [5.046, 4.159, 19.759], [4.849, 7.936, 19.709], [1.584, 10.092, 13.509], [6.139, 4.202, 18.028], [2.61, 6.072, 23.807], [9.868, 7.686, 19.613], [10.301, 2.57, 23.756], [0.764, 2.53, 20.147], [7.862, 6.066, 23.808], [2.603, 9.571, 23.811], [10.255, 7.823, 21.799], [9.006, 7.819, 23.386], [1.388, 9.835, 16.091], [6.419, 9.567, 22.286], [1.119, 0.93, 17.997], [9.007, 0.816, 23.388], [0.807, 6.06, 20.1], [7.532, 4.314, 21.996], [8.274, 9.714, 13.92], [5.892, 0.537, 13.918], [3.753, 0.818, 23.386], [5.005, 0.817, 21.801], [7.534, 0.815, 22.0], [1.654, 3.96, 15.231], [5.006, 7.816, 21.799], [3.753, 7.82, 23.383], [3.756, 4.319, 23.388], [10.108, 0.732, 19.534], [3.788, 9.882, 19.085], [5.335, 6.156, 15.908], [1.17, 6.072, 22.28], [4.911, 8.042, 16.137], [3.645, 4.736, 18.415], [6.42, 6.066, 22.285], [7.533, 7.818, 21.998], [5.005, 4.318, 21.803], [10.257, 0.818, 21.8], [9.118, 0.494, 17.709], [10.302, 6.071, 23.753], [2.07, 6.194, 18.183], [6.487, 9.438, 15.939], [8.784, 5.836, 19.666], [2.283, 7.822, 21.992], [2.284, 0.822, 21.994], [6.177, 9.59, 20.127], [6.418, 2.564, 22.286], [7.392, 2.518, 17.259], [1.167, 9.572, 22.281], [5.739, 3.018, 15.831], [5.109, 0.865, 19.692], [10.297, 9.572, 23.755], [1.17, 2.57, 22.283], [2.608, 2.571, 23.812], [8.568, 7.714, 18.004], [6.318, 1.051, 18.082], [0.868, 4.436, 18.123], [5.921, 6.082, 20.06], [5.044, 9.567, 23.754], [9.006, 4.316, 23.383], [5.05, 2.567, 23.76], [5.052, 6.071, 23.759], [7.855, 9.568, 23.819], [2.284, 4.32, 21.996], [3.799, 2.407, 19.55], [10.042, 4.271, 19.67], [10.256, 4.316, 21.798], [2.008, 9.474, 18.144], [1.004, 9.69, 19.98], [5.08, 2.509, 13.819], [10.111, 2.909, 9.808], [7.331, 6.049, 18.118], [7.932, 1.258, 15.603], [1.278, 2.024, 14.369], [5.892, 7.834, 17.979], [7.519, 9.551, 18.15], [3.18, 7.03, 19.601], [5.529, 6.797, 11.179], [8.83, 2.84, 18.831], [4.316, 9.772, 12.762], [3.228, 8.041, 17.202], [2.136, 2.755, 18.428], [10.31, 0.983, 15.978], [8.056, 8.213, 12.342], [8.956, 9.556, 19.842], [0.785, 7.819, 18.13], [3.914, 6.356, 12.543], [3.455, 4.069, 14.02]]}, "structure_after_r2SCAN": {"cell_angstrom": [10.5, 10.5, 29.0], "elements": "Si Si O O O O Si Si O Si Si Si O O Si O O O O O Si Si Si O Si Si O O Si Si O Si O O O O O Si Si O O O O O O O O O O O Si O Si O O O Si O O O Si O O O O O O O O Si Si O O O O O Hf Hf Hf O O O Hf O O O O O Hf O Hf O Hf O O O O Hf O O Hf O Hf Hf Hf O O Hf Hf O Hf O O O O O Hf O O O O O Hf Hf Hf O Hf O Hf O O O O O O Hf O O O O O Hf O Hf O Tm O In O O O Tm O Tm O Tm O In Tm Tm O O O O", "tags": "11101110100010000010101010011111000100001110011001001010010111100110010111211111121212222121212112221222111211222212111221212112221111222222112111111111111111111111", "positions_angstrom": [[0.164, 1.479, 10.155], [8.111, 1.028, 9.139], [1.987, 5.763, 9.548], [2.651, 1.291, 7.177], [0.708, 1.791, 11.637], [9.672, 7.204, 12.669], [6.919, 10.735, 14.486], [8.625, 1.405, 6.068], [8.069, 4.444, 13.899], [2.862, 2.906, 7.108], [1.826, 6.92, 8.461], [10.411, 3.842, 6.018], [1.145, 7.794, 14.291], [6.499, 3.457, 7.341], [7.624, 4.631, 7.385], [4.256, 3.054, 6.186], [7.015, 5.874, 6.561], [8.949, 10.359, 5.645], [5.827, 8.648, 12.388], [7.37, 8.236, 5.52], [1.593, 1.321, 12.892], [3.783, 0.12, 7.215], [3.264, 4.738, 9.738], [3.461, 9.398, 6.184], [0.254, 6.638, 13.629], [7.291, 8.768, 8.726], [8.755, 1.414, 7.711], [7.975, 4.841, 16.493], [7.425, 4.752, 12.436], [8.536, 3.692, 9.883], [3.198, 1.459, 12.775], [1.666, 9.296, 14.447], [2.096, 7.242, 5.315], [6.136, 8.044, 7.836], [7.091, 1.838, 5.582], [9.849, 3.315, 15.554], [9.135, 4.276, 6.931], [0.604, 6.722, 5.802], [6.324, 7.329, 6.372], [3.176, 3.6, 8.566], [2.943, 4.184, 11.291], [3.313, 9.262, 14.414], [7.519, 2.4, 9.775], [7.843, 4.937, 8.949], [9.776, 2.42, 5.436], [7.348, 8.072, 10.167], [1.545, 8.416, 9.074], [1.421, 3.504, 6.601], [3.222, 7.095, 7.637], [10.134, 5.714, 14.904], [3.409, 7.758, 6.159], [8.639, 8.682, 7.767], [8.921, 4.626, 15.221], [4.869, 7.239, 5.65], [2.963, 9.475, 11.03], [10.0, 7.893, 5.537], [8.78, 8.806, 6.118], [1.35, 0.564, 9.482], [7.026, 10.352, 8.974], [1.282, 5.424, 13.089], [2.888, 5.195, 12.578], [2.202, 5.691, 15.856], [4.645, 5.505, 9.74], [5.224, 0.85, 6.99], [3.758, 9.966, 8.676], [6.056, 3.942, 12.28], [8.568, 4.272, 11.379], [0.204, 5.249, 5.181], [0.657, 6.54, 7.419], [2.37, 9.742, 9.582], [5.748, 2.313, 6.469], [9.32, 0.524, 10.132], [2.552, 3.132, 16.197], [5.754, 2.84, 19.838], [7.332, 2.85, 23.405], [7.102, 6.324, 12.284], [4.115, 4.675, 16.116], [4.606, 4.441, 19.35], [4.346, 8.221, 19.313], [1.208, 10.247, 13.208], [5.75, 4.446, 17.657], [2.082, 6.354, 23.399], [9.437, 7.976, 19.198], [9.773, 2.852, 23.348], [0.313, 2.809, 19.765], [7.334, 6.348, 23.4], [2.075, 9.853, 23.403], [9.727, 8.105, 21.391], [8.478, 8.101, 22.978], [1.011, 10.011, 15.749], [5.891, 9.849, 21.878], [0.623, 1.126, 17.623], [8.479, 1.098, 22.98], [0.326, 6.324, 19.712], [7.004, 4.596, 21.588], [8.245, 10.027, 13.875], [5.807, 0.781, 13.436], [3.225, 1.1, 22.978], [4.477, 1.099, 21.393], [7.006, 1.097, 21.592], [1.304, 4.079, 14.973], [4.478, 8.098, 21.391], [3.225, 8.102, 22.975], [3.228, 4.601, 22.98], [9.587, 1.052, 19.108], [3.313, 10.159, 18.701], [5.02, 6.397, 15.595], [0.642, 6.354, 21.872], [4.554, 8.267, 15.797], [3.262, 5.064, 18.016], [5.892, 6.348, 21.877], [7.005, 8.101, 21.59], [4.477, 4.6, 21.395], [9.729, 1.1, 21.392], [8.602, 0.791, 17.291], [9.774, 6.353, 23.345], [1.661, 6.437, 17.764], [6.131, 9.711, 15.55], [8.317, 6.106, 19.284], [1.755, 8.105, 21.584], [1.757, 1.104, 21.586], [5.685, 9.875, 19.738], [5.891, 2.846, 21.878], [6.996, 2.713, 16.927], [0.639, 9.854, 21.873], [5.418, 3.232, 15.492], [4.618, 1.15, 19.29], [9.769, 9.854, 23.347], [0.642, 2.853, 21.875], [2.08, 2.853, 23.404], [8.131, 7.982, 17.605], [5.84, 1.291, 17.688], [0.447, 4.693, 17.733], [5.441, 6.375, 19.668], [4.516, 9.849, 23.346], [8.479, 4.598, 22.975], [4.522, 2.849, 23.352], [4.524, 6.353, 23.351], [7.327, 9.85, 23.411], [1.756, 4.603, 21.588], [3.335, 2.707, 19.164], [9.584, 4.559, 19.269], [9.728, 4.599, 21.39], [1.546, 9.692, 17.797], [0.504, 9.893, 19.597], [4.897, 2.731, 13.461], [10.046, 2.956, 9.626], [6.889, 6.314, 17.728], [7.542, 1.592, 15.234], [0.999, 2.159, 14.144], [5.473, 8.139, 17.624], [7.041, 9.813, 17.81], [2.665, 7.346, 19.225], [5.419, 6.896, 11.1], [8.422, 2.981, 18.598], [4.237, 9.948, 12.565], [2.851, 8.257, 16.837], [1.644, 2.948, 18.066], [9.825, 1.072, 15.498], [7.955, 8.389, 12.254], [8.486, 9.846, 19.435], [0.339, 8.038, 17.703], [3.732, 6.509, 12.405], [3.285, 4.252, 13.912]]}, "notes_on_the_results": {"known_limit": "Where our DFT code holds a lanthanide's 4f shell in the core, it uses pslibrary's PAW files with an added f projector. That projector was set by agreement with VASP, so a repeat in VASP isn't wholly independent. "}, "run_times": ["melt and quench of 2 cells with the learned potential PET-MAD, 64 runs (164 atoms): 2,062 to 6,628 s each on 4 vCPUs (AMD EPYC, Intel Xeon).", "r²SCAN relaxation in our DFT code, 128 runs (164 atoms): 166 to 1,168 s each on 16 vCPUs (AMD EPYC, Intel Xeon).", "HSE06 single point in our DFT code, 4 runs (164 atoms): 522 to 1,091 s each on 16 vCPUs (AMD EPYC, Intel Xeon)."]}